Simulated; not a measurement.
{"formula": "YInSe2", "space_group": "R-3m", "property": "Seebeck coefficient against doping and temperature", "of": {"carriers": "electrons"}, "method": {"name": "Boltzmann equation at a constant relaxation time, on HSE06's bands with spin–orbit coupling", "program": "The DFT code and BoltzTraP2 26.3.1", "known_error": "In our tests on 16 doped crystals with gaps under 1 eV in r²SCAN, it missed 66 measured coefficients by 20 μV/K in the median, and nine in ten by under 70. Our tests had bands that were fitted to HSE06's levels at fewer k-points."}, "notes": ["Each mass is that of one parabolic band with as many electrons and the same conductivity or Seebeck coefficient.", "The values without an axis are for grains of all orientations side by side.", "While one sign of carrier conducts, the coefficient depends on how the relaxation time changes with energy, and not on its length. The second set of values has scattering in proportion to the density of states, which in doped crystals missed measurements by more, nearly always falling short, and sometimes had the wrong sign.", "Doping only moves the Fermi level in the static crystal's bands, which is crude at 10²¹ per cm³. Phonon drag and polarons are left out, and whether the crystal can be so doped or so heated isn't calculated."], "caution": "Some of these results are doubtful; see the notes after them.", "values": {"net_doping_per_cm3": [1e+18, 1e+19, 1e+20, 1e+21], "seebeck_coefficient_microvolt_per_K": {"300 K": [-633, -436, -246, -94], "600 K": [-731, -533, -337, -154], "900 K": [-749, -581, -384, -192]}, "seebeck_coefficient_with_scattering_by_density_of_states_microvolt_per_K": {"300 K": [-571, -374, -188, -69], "600 K": [-679, -481, -287, -122], "900 K": [-50, -525, -341, -158]}, "seebeck_coefficient_by_axis_microvolt_per_K": {"a": {"300 K": [-634, -437, -247, -96], "600 K": [-733, -535, -339, -155], "900 K": [-765, -583, -385, -193]}, "c": {"300 K": [-627, -430, -239, -84], "600 K": [-721, -523, -327, -146], "900 K": [-677, -573, -376, -187]}}, "conductivity_over_relaxation_time_1e18_per_ohm_m_s": {"300 K": [0.036, 0.36, 3.5, 34], "600 K": [0.034, 0.34, 3.4, 33], "900 K": [0.034, 0.33, 3.3, 32]}, "conductivity_over_relaxation_time_by_axis_1e18_per_ohm_m_s": {"a": {"300 K": [0.043, 0.43, 4.3, 42], "600 K": [0.042, 0.42, 4.2, 41], "900 K": [0.041, 0.41, 4.1, 40]}, "c": {"300 K": [0.021, 0.21, 2.0, 18], "600 K": [0.018, 0.18, 1.8, 17], "900 K": [0.018, 0.17, 1.7, 16]}}, "undoped_seebeck_coefficient_microvolt_per_K": {"600 K": 484, "900 K": 300}, "undoped_seebeck_coefficient_with_scattering_by_density_of_states_microvolt_per_K": {"600 K": 931, "900 K": 614}, "undoped_seebeck_coefficient_by_axis_microvolt_per_K": {"a": {"600 K": 167, "900 K": 70}, "c": {"600 K": 809, "900 K": 544}}, "undoped_conductivity_over_relaxation_time_1e18_per_ohm_m_s": {"600 K": 0.00015, "900 K": 0.011}, "undoped_conductivity_over_relaxation_time_by_axis_1e18_per_ohm_m_s": {"a": {"600 K": 0.00011, "900 K": 0.0082}, "c": {"600 K": 0.00022, "900 K": 0.015}}, "undoped_carriers_of_each_sign_per_cm3": {"600 K": 970000000000000.0, "900 K": 7.3e+16}, "fermi_level_above_the_conduction_band_bottom_eV": {"300 K": [-0.12, -0.06, 0.0, 0.11], "600 K": [-0.31, -0.19, -0.06, 0.09], "900 K": [-0.51, -0.33, -0.15, 0.06]}, "conductivity_mass_in_electron_masses": {"300 K": [0.79, 0.79, 0.8, 0.84], "600 K": [0.83, 0.83, 0.83, 0.85], "900 K": [0.86, 0.86, 0.86, 0.88]}, "seebeck_mass_in_electron_masses": {"300 K": [3.0, 3.0, 3.0, 3.3], "600 K": [3.2, 3.2, 3.2, 3.2], "900 K": [3.1, 3.1, 3.1, 3.0]}, "highest_power_factor_over_relaxation_time_1e10_W_per_m_K2_s": {"300 K": 31, "600 K": 78, "900 K": 120}, "doping_at_that_power_factor_per_cm3": {"300 K": 6e+20, "600 K": 1e+21, "900 K": 1e+21}, "seebeck_coefficient_at_that_power_factor_microvolt_per_K": {"300 K": -120, "600 K": -154, "900 K": -192}, "gap_of_these_bands_eV": 1.14}, "structure": {"cell": {"a": 4.107, "c": 23.024}, "sites": [["Y", "3a", 0, 0, 0], ["In", "3b", 0, 0, 0.5], ["Se", "6c", 0, 0, 0.2633]], "relaxed_in": "r²SCAN+rVV10", "starting_structure": "a calculated one, made by putting other elements into a structure from the Materials Project or the Crystallography Open Database and relaxing it with the learned potential PET-OMat"}, "ground_state": {"method": "r²SCAN+rVV10", "program": "dft", "energy_above_hull_meV_per_atom": 33, "magnetic_order": "none"}, "notes_on_the_results": {"notes": ["HSE06's levels were calculated at every k-point. A rough fit to them, from r²SCAN's bands, served only to choose the first of those k-points.", "The bands have a gap of 1.14 eV, against a gap of 0.88 eV in r²SCAN with spin–orbit coupling.", "Within 0.3 eV of their bottom, the conduction bands have minima at a point near k = (0, 0.46, 1.12) (6 valleys). Here k is in the reciprocal axes of the conventional cell. Valleys with a barrier of under 15 meV between them count as one. Where two bands cross, the interpolation can make the crossing look like a valley.", "The sums count the calculated bands' states within 1.2 eV of the band edges, with BoltzTraP2's limit on the Fermi function's argument (fd._FD_XMAX) set to 60. For the second set, our script finds the mean squared velocity at each energy in bins of 0.005 meV, on up to eight randomly shifted k-meshes.", "BoltzTraP2 interpolated the bands from 375 k-points that symmetry leaves distinct, and misses further points near the edges by about 1 meV. As a check, the sums were repeated with those further points in the interpolation, with other random shifts. That changes the given tables of Seebeck coefficients and conductivities by 1% or less, with a coefficient's size taken as at least 86 μV/K and at most 500.", "The undoped crystal's own electrons and holes change the coefficient by 10 μV/K or more up to 10¹⁸ per cm³ at 900 K, and the second set's often at heavier doping and lower temperature too. Those values hang on the gap, and on giving electrons and holes the same relaxation time.", "The undoped values hang on the gap, and the coefficient above all on the assumption that electrons and holes have the same relaxation time. At 600 and 900 K they hold only for a perfect crystal, since a real one's defects can outnumber so few carriers. At 300 K so few carriers cross the gap that they aren't given.", "The highest power factor is sought among the dopings of 10¹⁷ to 10²¹ per cm³ that give the coefficient the carriers' own sign, and leave the Fermi level within 0.5 eV of the gap. At 600 and 900 K it is still rising at one of those limits.", "The remaining notes are on the crystal's structure and ground state.", "At its size, the gap in r²SCAN+rVV10 is typically 20 to 40% too narrow, by our tests, and can be under half the real one."]}, "run_times": {"this_property": ["r²SCAN single point, 2 runs (4 atoms): 5 s (100 k-points) and 5 s (392 k-points) on 4 vCPUs (AMD EPYC).", "r²SCAN single point with band energies, 2 runs (4 atoms, 242 k-points): 7 s (bands at 53 k-points) and 9 s (bands at 150 k-points) on 4 vCPUs (AMD EPYC).", "r²SCAN+SOC single point with band energies, 4 runs (4 atoms, 196 k-points): from 10 s (bands at 10 k-points) to 16 s (bands at 8 k-points) on 4 vCPUs (Intel Xeon), summing to 53 s.", "r²SCAN+SOC single point with band energies, 2 runs (4 atoms, 196 k-points): 11 s (bands at 158 k-points) and 17 s (bands at 221 k-points) on 16 vCPUs.", "Gaussian-process model of a hybrid's correction to the bands, 4 runs: 1 s each on 4 vCPUs (Intel Xeon), summing to 4 s.", "HSE06+SOC single point with band energies, 3 runs (4 atoms, 64 k-points, light settings): from 59 s (bands at 26 k-points) to 2.1 min (bands at 20 k-points) on 16 vCPUs (Intel Xeon), summing to 5.2 min.", "HSE06+SOC single point with band energies, 2 runs (4 atoms, 64 k-points, bands at 231 k-points, light settings): 4.5 to 4.7 min each on 16 vCPUs (Intel Xeon).", "BoltzTraP2, band interpolation and Boltzmann transport, 2 runs (4 atoms, 4 bands): 11 s (375 irreducible k-points) and 14 s (415 irreducible k-points) on 4 vCPUs (AMD EPYC).", "BoltzTraP2, band interpolation and search for valleys (4 atoms, 4 bands, 375 irreducible k-points): 5 s on 4 vCPUs (AMD EPYC).", "Together these used 4.1 vCPU-hours."]}}